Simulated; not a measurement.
{"formula": "PtP2O6", "space_group": "Pmna", "property": "point defect", "of": {"defect": "C on O's site", "site": ["O", "4g", 0.25, 0.3531, 0.25]}, "method": {"name": "HSE06 supercell at one k-point, with the atoms held where r²SCAN left them after a search in PBEsol, and corrected for its size", "program": "VASP 6.6.1, with our DFT code for the band gap and the permittivities, and pydefect 0.10.1 for the correction"}, "notes": ["Each charge's spin was chosen at a k-point that splits degenerate levels, and in PBEsol unless another came close there, so a higher one may be the true one. Only the nearest neighbours are listed, so longer bonds may be left out.", "The remaining notes are on the crystal's structure and ground state.", "In our tests on compounds of Rh, Ir, Pd, Pt or Au with oxygen or a halogen, the gap in r²SCAN was typically 30 to 50% narrower than HSE06's, which may itself be too wide.", "With spin–orbit coupling a gap in r²SCAN is usually too narrow, so it needn't be nearer the real one than the gap without."], "caution": "Some of these results are doubtful; see the notes after them.", "values": {"host_band_gap_eV": 4.39, "stable_charges": [0, -1, -2], "further_charges_may_be_stable": true, "transition_levels": [{"charges": "0/-1", "above_valence_band_eV": 2.04, "below_conduction_band_eV": 2.35}, {"charges": "-1/-2", "above_valence_band_eV": 3.77, "below_conduction_band_eV": 0.62}]}, "structure": {"cell": {"a": 12.47, "b": 4.584, "c": 4.286}, "sites": [["Pt", "2a", 0, 0, 0], ["P", "4f", 0.1723, 0.5, 0], ["O", "4g", 0.25, 0.3531, 0.25], ["O", "8i", 0.114, 0.264, 0.8277]], "relaxed_in": "r²SCAN", "starting_structure": "a guess, made by putting other elements into another crystal's structure, and relaxing or resizing it with learned potentials"}, "ground_state": {"method": "r²SCAN", "program": "our DFT code", "energy_above_hull_meV_per_atom": 0, "magnetic_order": "none"}, "notes_on_the_results": {"notes": ["Charges from 0 to −2 were calculated, in a supercell of 90 atoms whose images lie 9.7 Å apart. There, at one mean-value k-point, away from Γ, VASP relaxed ten defect structures with PBEsol, and then, with r²SCAN, the best at each charge that the defect held. A relaxation stops, often at its first step in the second functional, once it is predicted to gain under 4 meV more in the first or 8 meV in the second, and that gain is counted. One that runs out of steps may have up to 50 meV left. The size correction (after Kumagai and Oba) uses a static permittivity of 4.2 to 5.4 by axis. Of two sites it is on the one that is lowest at a charge of −2, by 0.81 eV in PBEsol. Its other charges were started only there, and on another site its levels may differ.", "VASP then ran HSE06 on three of the defect's structures and on the perfect cell, with the atoms held. Those are the states that were stable in r²SCAN or might become so, and the hybrid hasn't tested any other charge. The valence-band top is the perfect cell's highest level, moved by r²SCAN's step from its k-point to the true top, and the gap of 4.4 eV is HSE06's by our DFT code. These values leave out spin–orbit coupling, which narrows the ground state's gap by 0.22 eV.", "As the Fermi level rises through the gap, the defect's charge goes from 0 to −1, then −2. (0/−1) lies 2.04 eV above the valence-band top and 2.35 eV below the conduction-band bottom. (−1/−2) lies 3.77 eV above the valence-band top and 0.62 eV below the conduction-band bottom. No positive state was found to be stable in the gap.", "Counting from the valence-band top, the study from r²SCAN's energies, in the same gap, has (0/−1) at 1.99 eV; (−1/−2) at 3.59 eV.", "At a charge of −2, it has 2 P at 1.62 Å, where O had 2 P at 1.59 Å, and lies 0.3 Å off the site. At a charge of −1, with one unpaired electron and 77% of the atoms' spin on one C, it has 2 P at 1.69 Å, where O had 2 P at 1.59 Å, and lies 0.3 Å off the site. At a charge of 0, with two unpaired electrons and 76% of the atoms' spin on one C, it has 2 P at 1.73 Å, where O had 2 P at 1.59 Å.", "At a charge of 0, HSE06 leaves a force of 0.9 eV/Å, net of any in the perfect cell, on an atom, so that state might gain up to some tenths of an eV by relaxing.", "No run was made at a positive charge, since the search stops where PBEsol shows no level of the defect's own for more holes, so such a state isn't ruled out.", "In the study in r²SCAN, the last electron at a charge of −2 is bound hardly more deeply, if at all, than one that traps itself in the perfect crystal, which gains 1.07 eV with its self-interaction avoided. So it may belong or pass to the host, and that charge may not be stable. In such a compound of Pt, HSE06's gap may be too wide as well as too narrow, and the levels' depths err with it."], "on_the_method": {"known_error": "Only two deep acceptors' levels were checked, which were 0.06 and 0.13 eV deeper than measured."}}, "run_times": {"this_property": ["Our DFT code, r²SCAN single point (18 atoms, 40 k-points): 14 s on 4 vCPUs (Intel Xeon).", "Our DFT code, HSE06 single point with band energies (18 atoms, 36 k-points, bands at 6 k-points): 83 s on 16 vCPUs (AMD EPYC).", "Our DFT code, r²SCAN single point with band energies (18 atoms, 96 k-points, bands at 4 k-points): 17 s on 4 vCPUs (Intel Xeon).", "Our DFT code, r²SCAN DFPT Γ-point phonons, permittivity and Born charges with their ground state (18 atoms, 40 k-points, further k-points of its own for the field's response): 38 s on 16 vCPUs (AMD EPYC).", "pydefect, finite-size charge corrections, 10 runs: 2 to 3 s each on 4 vCPUs (AMD EPYC), summing to 28 s.", "Its runs, timed or not, include those on the perfect crystal, and the semilocal search for the defect's structures."]}}